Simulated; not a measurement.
{"formula": "C32H28Co3N6O10", "space_group": "P-1", "property": "band gap", "method": {"name": "HSE06, without phonons or spin–orbit coupling", "program": "dft", "known_error": "In our tests on 44 magnetic insulators of 3d metals, HSE06 missed the measured gap, mostly an edge of absorption, by 0.7 eV on average, and was usually too wide."}, "notes": ["The least direct gap is taken within one spin.", "Excitations within a partly filled d shell can absorb light far below this gap.", "Coordinates of k are in the reciprocal axes of the conventional cell.", "The remaining notes are on the crystal's structure and ground state.", "r²SCAN+rVV10 can choose the wrong magnetic order, or give one to a crystal that really has none."], "caution": "The crystal's structure or ground state is in some doubt; see the notes after the results.", "structure": {"cell": {"a": 8.19, "b": 9.892, "c": 10.139, "alpha": 88.75, "beta": 88.26, "gamma": 69.53}, "sites": [["N", "2i", 0.143, 0.7756, 0.0306], ["N", "2i", 0.3534, 0.8978, 0.4352], ["N", "2i", 0.4784, 0.0343, 0.7076], ["H", "2i", -0.0087, 0.7125, 0.9049], ["H", "2i", 0.0327, 0.728, 0.5998], ["H", "2i", 0.0486, 0.1146, 0.4939], ["H", "2i", 0.036, 0.4797, 0.6658], ["H", "2i", 0.1418, 0.2365, 0.7751], ["H", "2i", 0.1517, 0.4477, 0.9409], ["H", "2i", 0.2356, 0.1915, 0.2507], ["H", "2i", 0.222, 0.5505, 0.5022], ["H", "2i", 0.2743, 0.2249, 0.4137], ["H", "2i", 0.2716, 0.0848, 0.995], ["H", "2i", 0.2636, 0.9078, 0.5114], ["H", "2i", 0.3075, 0.8197, 0.1586], ["H", "2i", 0.4686, 0.5598, 0.2161], ["H", "2i", 0.4815, 0.6169, 0.5578], ["Co", "1a", 0, 0, 0], ["Co", "2i", 0.3565, 0.9179, 0.8045], ["C", "2i", 0.0283, 0.9107, 0.7033], ["C", "2i", 0.053, 0.159, 0.3946], ["C", "2i", 0.0999, 0.6738, 0.9712], ["C", "2i", 0.1661, 0.4048, 0.6429], ["C", "2i", 0.1859, 0.5278, -0.0069], ["C", "2i", 0.2228, 0.2698, 0.7042], ["C", "2i", 0.235, 0.1528, 0.3523], ["C", "2i", 0.2743, 0.7335, 0.1157], ["C", "2i", 0.2722, 0.4459, 0.5508], ["C", "2i", 0.3185, 0.484, 0.0839], ["C", "2i", 0.3635, 0.5897, 0.1466], ["C", "2i", 0.3695, 0.0064, 0.3584], ["C", "2i", 0.3898, 0.1766, 0.6703], ["C", "2i", 0.4096, 0.3261, 0.1098], ["C", "2i", 0.4394, 0.3542, 0.5173], ["C", "2i", 0.4954, 0.2198, 0.5792], ["O", "2i", 0.0511, 0.0482, 0.1904], ["O", "2i", 0.1774, 0.9175, 0.6707], ["O", "2i", 0.2229, 0.0268, 0.9443], ["O", "2i", 0.3634, 0.2358, 0.0527], ["O", "2i", 0.4669, 0.7079, 0.8075]], "relaxed_in": "r²SCAN+rVV10", "starting_structure": "a measured one from the Crystallography Open Database"}, "values": {"band_gap_eV": 2.98, "gap_type": "between opposite spins", "valence_top_at": "zone-boundary point k = (0.5, 0, 0)", "conduction_bottom_at": "zone-boundary point k = (0.5, 0.5, 0)", "least_direct_gap_eV": 3.06, "least_direct_gap_at": "zone-boundary point k = (0.5, 0.5, 0)"}, "ground_state": {"method": "r²SCAN+rVV10", "program": "dft", "energy_above_hull_meV_per_atom": 164, "band_gap_eV": 1.18, "magnetic_order": "ferrimagnetic", "kind_of_order_is_decided_in_this_method": false}, "notes_on_the_results": {"notes": ["The valence top is in the majority spin, and the conduction bottom in the other.", "The remaining notes are on the crystal's structure and ground state.", "The magnetic order is undecided, since the lowest states are too close to rank with confidence.", "The gap depends on the order: in r²SCAN+rVV10 and on the same k-points, another state, with opposed spins and no net moment, has a gap that is 0.06 eV wider."]}, "run_times": {"this_property": ["HSE06 single point with band energies (79 atoms, 12 k-points, bands at 6 k-points, spin-polarised): 2.2 min on 32 vCPUs (AMD EPYC)."]}}